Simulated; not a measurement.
{"defect": "a dangling bond on C, backed by three Si", "passivant": "H", "place": "0.9 Å into the 4H-SiC from interface 2, the C face, (000-1), of 4H-SiC under SiO₂", "stack": "SiO₂ on the polar faces of 4H-SiC (model 3)", "series": ["one dangling bond's passivants (at H186, a dangling bond on C, backed by three Si) in a stack of SiO₂ on the polar faces of 4H-SiC (model 3), by the passivant", "H on the dangling bonds in a stack of SiO₂ on the polar faces of 4H-SiC (model 3)"], "model": "The clean cell has 280 atoms and is 11.1 × 11.1 Å in the plane. It repeats 15 Å of 4H-SiC and 12 Å of amorphous SiO₂, with no vacuum. In the plane the 4H-SiC has r²SCAN's lattice constant (a = 3.078 Å). The film is one small, fully bonded network of about 2.2 g/cm³, which stands in for the glass. Interface 1 has 11 Si–O bonds to the film, with one C adatom on a hollow between three Si (the H3 site). Interface 2 has six C–Si and three C–O bonds to the film. The cell is one of 48 networks that were annealed by switching bonds under a model of springs, with eight H atoms on chosen sorts of site. The learned potential PET-MAD relaxed the lowest, and r²SCAN chose among eight for a low energy, a clean gap, a small field in the channel and a usual density. The cell was aged until 47 anneals and pushes with PET-MAD proposed nothing that r²SCAN put 0.01 eV lower. r²SCAN then relaxed its atoms and its period. A real interface has many local structures, and this is only one.", "method": "Plane-wave PAW DFT in our DFT code, with waves that fade out about a cutoff of 510 eV and end at 561, the one k-point (¼, ¼, ¼) and 0.01 eV of Gaussian smearing. The meta-GGA r²SCAN and the screened hybrid HSE06 each relaxed all the atoms, at a fixed lattice. The learned potential PET-MAD, which knows no charge, relaxed 12 starts of the bare defect and 13 with the passivant, and proposed their forms. Rough neutral single points, and then the relaxed states' orbitals, suggested which charges could be stable with the Fermi level between about -1.6 and 4.7 eV on HSE06's scale below. No charge past ±4 was tried, nor past ±2 in a cell that differs from the clean one only by an O atom or an added H. r²SCAN relaxed the likeliest forms, and any that were built by rule, with the charge +1, 0 or −1 when bare and +2 or 0 with the passivant. In each charge that the passivated one held, it also relaxed any new form among the lowest two that another learned potential found from those forms and 32 or more distortions. HSE06 relaxed the lowest of them, and further starts. Each charge's lowest state was then solved again with a free spin and a search for lower electronic states. A charge counts only if it stays at the defect, and its periodic images are removed by this study's own solution of Komsa and Pasquarello's model for layered dielectrics. The single points are only of the charges that HSE06 holds. So small a cell can't show a shallow level. A layer's band edges are calculated apart, in the same functional on a k-mesh, and lined up by the potential at its inner atoms. They are the bulk material's, and lack a thin layer's confinement, though a monolayer's are those of the lone sheet. A crystal's have r²SCAN's shift from spin–orbit coupling, which nothing else has, and a glass's lie in the tails of its bands. No energy has vibrations or temperature.", "known_errors": "Against 10 measured activation energies of H₂'s reaction with dangling bonds and of the H's loss, with zero-point terms, HSE06 was 0.35 eV off on average (16% of their size). That missed our marks, but beat predicting no change between like cases. The others' mean misses were: HISS 0.36 eV (17%), r²SCAN 0.39 eV (18%). At the Si and Ge of a channel, its barriers counted from H₂ in the gas were on average 0.33 eV too low (21%), and its energies to free an H atom 0.48 eV too high (18%). Some of the measured barriers count from H₂ dissolved in the oxide, which could move that first error by 0.1 eV (6%) either way. Those are all in Si, SiGe, SiC or SiO₂, and no other material's, passivant's or step's energy was checked. r²SCAN's anharmonic X–H stretches were on average 2.6% from 12 measured ones, some of them on free surfaces. That failed our check, as it did no better between like cases than predicting no change. Against 10 measured levels of dangling bonds at Si and SiC under SiO₂, HSE06 was 0.58 eV off on average (28% of the gap). That failed our check, as it did no better between like cases than predicting no change. On Si its +1/0 levels were on average 0.31 eV too low (28%), and its 0/−1 levels 0.13 eV too high (12%). On SiC those of a C adatom over a second-layer C, which may not be the measured centre, were 2.01 eV too high (62%). On the hollow site, which was tried afterwards, its +1/0 level was 0.43 eV too low (13%), and its 0/−1 level 0.92 eV too high (28%). Against 46 measured levels of main-group defects in bulk crystals, placed in the middle of such stacks' channels, HSE06 gave a value for 43, and was 0.13 eV off on average (7% of the gap). That missed our marks, but beat predicting no change between like cases. Against 24 measured levels of transition metals placed likewise, HSE06 was 0.18 eV off on average (13% of the gap). That passed our check. Against 9 measured levels in insulators, which are less surely assigned, HSE06 gave a value for 7, and was 0.54 eV off on average (8% of the insulator's calculated gap), mostly too low. That missed our marks, but beat predicting no change between like cases. Against 36 measured valence offsets at insulators, HSE06 was 0.73 eV off on average (36% of their size), mostly too low. That missed our marks, but beat predicting no change between like cases. HSE06's isotropic hyperfine couplings were a median of 22% from 9 measured ones. That missed our marks, but beat predicting no change between like cases. This stack's HSE06 barrier for holes from 4H-SiC into amorphous SiO₂, at its (0001) face, is 0.30 eV (11%) under the median of 4 laboratories' measurements, which span 1.1 eV. This stack's HSE06 barrier for electrons from the valence edge of 4H-SiC into amorphous SiO₂, at its (0001) face, is 1.05 eV (18%) under one laboratory's measurement. A 4×4 k-mesh moved r²SCAN's formation energies of seven defects by up to 0.03 eV (about 1%) in a stack on Si that is 12 Å wide, and a Si vacancy's by 0.18 eV (about 5%) in one of 11 Å. The search for forms had one round unless the method says two, and it can miss a lower one, above all in a glass. After one round, a harder search put some charge over 0.1 eV lower in r²SCAN in 18 of 70 random defects, by 0.55 eV on average (19% of those formation energies) and up to 1.3. After two, a third round did so in 8 of 50 others, by 0.47 eV on average (23% of those formation energies) and up to 1.0. A state with fewer than two unpaired electrons had our DFT code's light search for lower electronic states, and its standard one lowered none of 180 such states. In 139 defects, VASP's r²SCAN levels on the same structures differed by 0.02 eV on average (0.8% of the first layer's HSE06 gap). In 73 cases drawn at random, a wider search from another seed found a passivated form over 0.1 eV lower in r²SCAN for 21, by up to 3.44 eV (74% of its binding energy). In 69 cases, VASP's r²SCAN binding energy on the same structures differed by 0.03 eV on average (0.5%).", "notes": ["The passivated site is the clean stack's own, which was built round this H.", "In each charge the search preferred forms in which the passivant stays as a cap on that atom. One with other bonds can be lower.", "The lone interstitial: In HSE06's charge +1 it brings the new bonds Si110–H281 and C125–H281. In HSE06's charge −1 it brings the new bonds Si79–H281, Si80–H281, Si83–H281 and Si112–H281.", "Bare: At a level outside the gap of 4H-SiC, one of the two charges would in time give its carrier to those bands. It stays at the defect here, since this thin cell's gap is wider or its own atoms hold it.", "With the passivant: Other charges were tried only in r²SCAN, which gave none that HSE06 took up. This cell can't show a shallow level.", "The interstitial H that some binding energies count from isn't at the named place in every charge. In HSE06 its charge −1 lies 7.0 Å into the 4H-SiC."], "conventions": "Edges, levels and orbitals count from each functional's own valence edge of 4H-SiC, where that layer comes nearest to the bare defect, though a lone interstitial inside that layer counts from the edge at its own place. A built-in field makes that edge vary with depth, which moves any energy that changes the charge. A binding energy is what it takes to remove the passivant, and a reaction energy is negative where passivation gives energy off. An energy at an edge or at mid-gap has the Fermi level there in 4H-SiC, and each defect in its lowest held charge. Atoms keep their numbers in the clean stack, added ones follow those, and z runs across the layers. Each near atom is at its periodic image nearest the defect, so a bond may cross the cell's edge. An IAO charge is an atom's charge in our DFT code's intrinsic atomic orbitals.", "band_edges_eV": {"HSE06": {"4H-SiC": {"valence": 0.0, "conduction": 3.13}, "amorphous SiO₂": {"valence": -2.65, "conduction": 4.82}}, "HISS": {"4H-SiC": {"valence": 0.0, "conduction": 3.67}, "amorphous SiO₂": {"valence": -3.01, "conduction": 5.53}}, "TASK": {"4H-SiC": {"valence": 0.0, "conduction": 2.96}, "amorphous SiO₂": {"valence": -2.45, "conduction": 6.05}}, "r²SCAN": {"4H-SiC": {"valence": 0.0, "conduction": 2.6}, "amorphous SiO₂": {"valence": -2.22, "conduction": 4.14}}, "G₀W₀ from HSE06, in the bulk crystal, on HSE06's scale, with no like correction to the defect's levels": {"known_error": "G₀W₀'s edges aren't shown to be better than the hybrids'. It has no vertex terms or vibrations, its gap of Si is 1.41 eV, or 26% over the 1.12 measured at room temperature, and a start from r²SCAN made seven crystals' gaps 6 to 15% narrower.", "4H-SiC": {"valence": -0.68, "conduction": 3.01}}}, "binding_energy_eV": {"against a free H atom": {"with both in charge 0": {"HSE06": 4.37, "HISS": 4.4, "r²SCAN": 4.32}, "at the valence edge": {"HSE06": 4.37, "HISS": 4.4, "r²SCAN": 4.32}, "at mid-gap": {"HSE06": 4.37, "HISS": 4.4, "r²SCAN": 4.32}, "at the conduction edge": {"HSE06": 3.03, "HISS": 2.94, "r²SCAN": 3.12}}, "against interstitial H, as found at one place 5.0 Å into the 4H-SiC": {"at the valence edge, where HSE06 gives that the charge +1": {"HSE06": 2.55, "r²SCAN": 2.87}, "at mid-gap, where HSE06 gives that the charge +1": {"HSE06": 4.12, "r²SCAN": 4.17}, "at the conduction edge, where HSE06 gives that the charge −1": {"HSE06": 1.81, "r²SCAN": 1.96}}}, "reaction_energy_at_mid-gap_eV": {"exchanging atoms with H₂ molecules": {"HSE06": -2.1, "HISS": -2.13, "r²SCAN": -1.99}}, "effect on the gap of 4H-SiC": {"bare, it has a deep level in the gap; with the passivant, it is neutral across the gap": ["HSE06", "HISS", "r²SCAN"]}, "lowest_held_charges_as_the_Fermi_level_rises_through_that_gap": {"bare": {"HSE06": ["0", "−1"], "HISS": ["0", "−1"], "TASK": ["0", "−1"], "r²SCAN": ["0", "−1"]}, "passivated": {"HSE06": ["0"], "HISS": ["0"], "r²SCAN": ["0"]}}, "charge_transition_levels_eV": {"bare": {"+1/0": {"HSE06": -0.14, "HISS": -0.09, "TASK": -0.33}, "0/−1": {"HSE06": 1.79, "HISS": 2.22, "TASK": 1.39, "r²SCAN": 1.4}}, "passivated": "No deep level was found."}, "agreement_of_the_functionals": {"spread_of_the_binding_energy_at_mid-gap": "0.08 eV, or 2% of HSE06's binding energy", "all_give_the_reaction_with_the_elements_one_sign": true, "all_give_one_effect_on_the_gap": true}, "bare_at_mid-gap_in_HSE06": [{"charge": "0", "net_spin_moment_mu_B": 1, "atoms": [{"atom": "C10", "bonds_angstrom": {"Si26": 1.843, "Si23": 1.846, "Si28": 1.857}, "bond_angles_degrees": [114.5, 115.7, 115.9], "iao_charge": -0.82, "iao_charge_in_the_clean_stack": -0.99}], "largest_move_of_a_host_atom_angstrom": {"within 5 Å": 0.15, "beyond": 0.02}, "hirshfeld_spins": {"C10": 0.6}, "hyperfine_couplings_MHz": [{"atom": "C10", "isotope": "C-13", "isotropic": 99.6, "principal_values": [34.4, 34.5, 229.9]}, {"atom": "Si23", "isotope": "Si-29", "isotropic": 33.2, "principal_values": [32.0, 32.4, 35.0]}, {"atom": "Si26", "isotope": "Si-29", "isotropic": 32.9, "principal_values": [31.7, 32.4, 34.7]}, {"atom": "Si28", "isotope": "Si-29", "isotropic": 30.9, "principal_values": [29.7, 30.1, 32.9]}], "localised_orbitals": [{"eV": 2.28, "spin": "down", "filling": 0.0, "share_on_the_near_atoms": 0.87, "largest_shares": {"C10": 0.55}}], "included_correction_for_periodic_images_eV": 0.0}], "passivated_in_HSE06": [{"charge": "0", "net_spin_moment_mu_B": 0, "atoms": [{"atom": "C10", "bonds_angstrom": {"H186": 1.094, "Si26": 1.87, "Si23": 1.87, "Si28": 1.881}, "bond_angles_degrees": [107.2, 107.2, 107.4, 110.6, 111.8, 112.4], "iao_charge": -0.99, "iao_charge_in_the_clean_stack": -0.99}, {"atom": "H186", "bonds_angstrom": {"C10": 1.094}, "iao_charge": 0.2, "iao_charge_in_the_clean_stack": 0.2}], "distances_across_the_defect_angstrom": {"C10–H186": 1.09}, "largest_move_of_a_host_atom_angstrom": {"within 5 Å": 0.02, "beyond": 0.01}, "included_correction_for_periodic_images_eV": 0.0, "near_atoms_angstrom": {"C10": [-0.01, 0.0, 0.55], "H186": [0.01, 0.0, -0.55], "Si23": [-0.48, -1.73, 1.09], "Si26": [-1.31, 1.23, 1.09], "Si28": [1.71, 0.49, 1.13], "O280": [-1.96, -0.46, -1.82], "O245": [0.43, 1.78, -2.06], "C12": [-0.81, 2.93, 0.47], "C9": [0.81, -2.95, 0.46], "C14": [2.98, -0.74, 0.58], "H188": [3.01, -0.72, -0.51], "C7": [-2.2, -2.22, 0.39], "C8": [-3.05, 0.77, 0.37], "Si202": [-0.65, 2.82, -1.39], "Si199": [-2.13, -2.04, -1.48], "O228": [1.68, -1.93, -2.1], "C38": [-0.46, -1.73, 2.98], "C41": [-1.31, 1.23, 2.98], "C43": [1.7, 0.5, 3.02]}}], "hydrogen's_vibrations_in_r²SCAN": {"charge": "0", "stretches_with_only_that_bond's_atoms_moving_per_cm": [{"bond": "C10–H186", "length_angstrom": 1.095, "with_H": {"harmonic": 3047, "anharmonic_fundamental": 2929}, "with_D": {"harmonic": 2237, "anharmonic_fundamental": 2173}}], "harmonic_modes_of_its_H_with_all_other_atoms_held_per_cm": [941, 967, 2942], "their_zero_point_energy_eV": {"H": 0.301, "D": 0.213}}, "charges_tried_and_not_held_with_the_passivant": {"r²SCAN": {"+2": "a hole lay in the stack's own filled states, wholly or in part"}}, "run_times": ["r²SCAN relaxation in our DFT code, 24 runs (279 to 281 atoms): 40 to 1,062 s each on 16 vCPUs (AMD EPYC, AMD EPYC 9755, Intel Xeon, Intel Xeon 6975P-C).", "search of the defect's forms with the learned potential PET-MAD, 5 runs (279 to 281 atoms): 284 to 467 s each on 16 vCPUs (AMD EPYC, Intel Xeon).", "r²SCAN single point with a search for lower states in our DFT code, 8 runs (279 to 281 atoms): 90 to 849 s each on 16 vCPUs (AMD EPYC, AMD EPYC 9755, Intel Xeon, Intel Xeon 6975P-C, Intel Xeon Platinum 8375C).", "r²SCAN rough single points on the proposed forms in our DFT code, 12 runs (279 to 281 atoms): 51 to 150 s each on 16 vCPUs (AMD EPYC, AMD EPYC 9755, AMD EPYC 9R45, Intel Xeon, Intel Xeon 6975P-C).", "HSE06 relaxation in our DFT code, 10 runs (279 to 281 atoms): 210 to 2,324 s each on 16 vCPUs (AMD EPYC, Intel Xeon, Intel Xeon 6975P-C).", "HSE06 single point with a search for lower states in our DFT code (280 atoms): 31 s on one H200.", "HSE06 single point with a search for lower states in our DFT code, 4 runs (279 to 280 atoms): 939 to 1,512 s each on 32 vCPUs (Intel Xeon).", "HISS single point with a search for lower states in our DFT code, 4 runs (279 to 280 atoms): 517 to 1,152 s each on 32 vCPUs (AMD EPYC, Intel Xeon).", "HISS single point with a search for lower states in our DFT code (280 atoms): 70 s on one H200.", "TASK single point with a search for lower states in our DFT code, 4 runs (279 to 280 atoms): 89 to 729 s each on 16 vCPUs (AMD EPYC, Intel Xeon).", "relaxations with a learned potential, and not DFT, 8 runs (280 to 281 atoms): 7 to 18 s each on one shared H100.", "r²SCAN displacements of hydrogen in our DFT code (280 atoms): 457 s on 16 vCPUs (Intel Xeon).", "HSE06 relaxation in our DFT code (281 atoms): 22 s on one H100.", "HSE06 single point with a search for lower states in our DFT code, 3 runs (281 atoms): 33 to 51 s each on one H100.", "r²SCAN relaxation in our DFT code, 2 runs (280 atoms): 13 to 26 s each on one H100."]}